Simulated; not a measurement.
{"formula": "RhB", "space_group": "Pnma", "property": "orbital make-up of the electronic states", "method": {"name": "r²SCAN, with Löwdin's projections of the states", "program": "our DFT code", "known_error": "In our tests on 61 crystals, our DFT code and VASP agreed within 0.05 eV on a centre and 1 point on a share nine times in ten, but another choice of orbitals often changes a share by 10 to 60% of itself, and typically moves a centre by 0.1 eV, or by 0.3 for an early metal's d and 0.7 for a metal's p."}, "notes": ["Our DFT code projects the states on free atoms' orbitals, made orthogonal by Löwdin's method, and our own script averages over energy, so counts and shares are approximate.", "A shell's centre is the mean energy of the middle 80% of its filled states, over all its element's atoms, and its marks are the means around their 10% and 90% points. Its count includes its share of the bonds, so a formally empty shell has one too.", "Energies are from the Fermi level, and states are counted down to −12 eV, or −17 for B 2p. A shell may have gaps between its marks, so its centre is a mean and needn't be a level. Weight in a distant band can pull a mark far out, and the centre too.", "Densities of states are of both spins, and are converged to about 5%, except beside narrow peaks and in dips. Those at the Fermi level are averaged over about 0.1 eV, so beside a steep edge they take in its tail.", "The rest of the states lies in shells that aren't named, such as most elements' outer s, or in no orbital, as between the atoms. Most metals' empty p shells aren't projected on, so their neighbours' counts and shares take in part of that weight."], "caution": "The crystal's structure or ground state is in some doubt; see the notes after the results.", "structure": {"cell": {"a": 5.623, "b": 3.329, "c": 4.131}, "sites": [["Rh", "4c", 0.1752, 0.25, 0.1258], ["B", "4c", 0.0259, 0.25, 0.6199]], "relaxed_in": "r²SCAN", "starting_structure": "a calculated one from the Alexandria database"}, "values": {"filled_shells": {"Rh 4d": {"electrons_per_atom": 8.1, "centre_eV": -3.49, "lower_mark_eV": -6.9, "upper_mark_eV": -1.0}, "B 2p": {"electrons_per_atom": 2.4, "centre_eV": -5.61, "lower_mark_eV": -9.6, "upper_mark_eV": -1.9}}, "states_at_the_fermi_level_per_eV_per_atom": 0.098, "mean_states_per_eV_per_atom_in_ranges_from_the_fermi_level": {"−1.5 to 0 eV": 0.66, "−0.3 to 0 eV": 0.15, "0 to 0.3 eV": 0.098, "0 to 1.5 eV": 0.28}, "shares_at_the_fermi_level_percent": {"Rh 4d": 70, "B 2p": 23, "the rest": 7}, "states_at_the_fermi_level_per_eV_per_atom_of_its_element": {"Rh 4d": 0.14, "B 2p": 0.045}}, "ground_state": {"method": "r²SCAN", "program": "our DFT code", "energy_above_hull_meV_per_atom": 71, "magnetic_order": "none"}, "notes_on_the_results": {"notes": ["Within 1.5 eV of the Fermi level the density of states, per eV and atom and averaged over about 0.1 eV, is highest (1.41) at −1.45 eV. It stays above half of that from −2.18 to −1.12 eV, which reaches beyond those 1.5 eV. Within 1.5 eV of the Fermi level it is lowest (0.080) at +0.05 eV.", "The remaining notes are on the crystal's structure and ground state.", "The crystal lies 71 meV per atom above another structure of this formula, one from the Materials Project in space group P6_3/mmc."]}, "run_times": {"this_property": ["Our DFT code, r²SCAN single point with density of states (8 atoms, 693 k-points, 3,840-point k-mesh for the density of states): 22 s on 16 vCPUs (Intel Xeon)."]}}